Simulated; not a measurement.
{"formula": "CoRh2", "space_group": "P-3m1", "property": "electric field gradients and quadrupole couplings", "method": {"name": "r²SCAN", "program": "dft", "known_error": "In our tests on 74 crystals, none a known magnet or with a U, 83 quadrupole couplings lay typically 10% from the measured ones, but small ones can be far off, and in four salts with nearly degenerate d orbitals Fe's Mössbauer splittings were mostly 1.6 to 3 times too large."}, "notes": ["The gradients are for atoms at rest. Vzz is the tensor's principal value of largest size. A coupling is the size of eQVzz/h, for the isotope's tabulated quadrupole moment Q (Stone, IAEA, INDC(NDS)-0833, 2021). A site's number counts its element's sites in the structure's order.", "The gradients are those of the magnetic state, whose order, uneven filling of the orbitals or slight distortion can give a site a gradient or an asymmetry that the structure's symmetry forbids. Where it makes a site's atoms differ, the largest is given. An NQR line leaves out the hyperfine field of that order, which would split it.", "The remaining notes are on the crystal's structure and ground state.", "r²SCAN puts the magnetic metals Cr, Fe and Co too low in energy beside many of their compounds, so one that has been made can seem unstable, most of all where that element is among its competing phases.", "r²SCAN can give a metal moments that are too large, or that the real one lacks, and can choose the wrong order."], "caution": "Some of these results are doubtful; see the notes after them.", "structure": {"cell": {"a": 2.652, "c": 12.775}, "sites": [["Co", "2d", "1/3", "2/3", 0.0759], ["Rh", "2c", 0, 0, 0.2388], ["Rh", "2d", "1/3", "2/3", 0.586]], "relaxed_in": "r²SCAN", "starting_structure": "a calculated one from the Alexandria database"}, "values": {"sites": {"Co": {"Vzz_1e21_V_per_m2": -3.0, "asymmetry": 0.0, "Vzz_axis": "along c", "isotope": "59Co", "quadrupole_coupling_size_MHz": 30.4, "highest_NQR_line_MHz": 6.52}, "Rh1": {"Vzz_1e21_V_per_m2": -1.95, "asymmetry": 0.0}, "Rh2": {"Vzz_1e21_V_per_m2": null}}}, "ground_state": {"method": "r²SCAN", "program": "dft", "energy_above_hull_meV_per_atom": 67, "magnetic_order": "antiferromagnetic", "kind_of_order_is_decided_in_this_method": false}, "notes_on_the_results": {"notes": ["In 10²¹ V/m², Vzz comes out as +0.09 (asymmetry 0.00) at Rh2. That isn't given as a value, since it changes much with the k-points.", "By Löwdin's projections, Co's d orbitals hold 7.67 electrons, and dxy + dx²−y² − (dxz + dyz)/2 − dz² is −0.03, with z along the axis of Vzz. These counts move charge from anions to cations, so they compare only between sites with like neighbours, and to about 0.03 electron. A positive imbalance makes Vzz more positive, but uneven p orbitals, which aren't counted, often outweigh it.", "At Rh1, a coarser mesh of k-points may change the gradient by up to a quarter, or by 0.04 × 10²¹ V/m² where it is small.", "The remaining notes are on the crystal's structure and ground state.", "The magnetic order is undecided, since the lowest states are too close to rank with confidence."]}, "run_times": {"this_property": ["r²SCAN single point with electric field gradients, 2 runs (12 atoms, spin-polarised): 36 s (1,152 k-points) and 37 s (722 k-points) on 16 vCPUs (Intel Xeon).", "r²SCAN single point (12 atoms, 722 k-points, spin-polarised): 1.7 min on 16 vCPUs (Intel Xeon).", "Together these used 46 vCPU-minutes."]}}